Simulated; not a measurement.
{"formula": "CaBi2Se4", "space_group": "R-3m", "property": "electronic permittivity and Born charges", "method": {"name": "HSE06 perturbation theory, with the ions held, on the structure from r²SCAN+rVV10", "program": "dft", "known_error": "In our tests of HSE06 on 19 crystals without moments, the electronic permittivity was typically 2% from the measured one, and at worst 35% too low."}, "notes": ["The indices and the reflectance, at normal incidence, hold well below the gap and above the vibrations, and the polarisability is by Clausius and Mossotti's relation. A single permittivity is a mean over directions, and the single index and the reflectance follow from the mean electronic permittivity. The principal indices are listed lowest first, and the birefringence is their spread.", "Tensors have x along a and y in the plane of a and b, and a Born tensor is that of the atom at its site's listed position, with a row for each direction of the field. An element's sites are numbered in the structure's order.", "The structure's stability wasn't tested in HSE06.", "The remaining notes are on the crystal's structure and ground state.", "The ground state's two gaps alone don't show whether spin–orbit coupling has inverted the bands.", "Without spin–orbit coupling, the gap in r²SCAN+rVV10 of a compound of Pb, Bi or Po can be far wider than the real one, as it is in PbTe and Bi₂Te₃.", "With spin–orbit coupling a gap in r²SCAN+rVV10 is usually too narrow, unless the bands are inverted, so it needn't be nearer the real one than the gap without."], "caution": "Some of these results are doubtful; see the notes after them.", "values": {"electronic_permittivity": 10.1, "refractive_index": 3.19, "principal_refractive_indices": [2.791, 3.365, 3.365], "birefringence": 0.574, "reflectance_below_the_gap": 0.273, "electronic_polarisability_Å3_per_formula_unit": 35.6, "electronic_permittivity_tensor": [[11.3, 0, 0], [0, 11.3, 0], [0, 0, 7.79]], "born_charges_e": [{"site": "Ca", "mean": 2.66, "tensor": [[2.39, 0, 0], [0, 2.39, 0], [0, 0, 3.2]]}, {"site": "Bi", "mean": 4.63, "tensor": [[5.86, 0, 0], [0, 5.86, 0], [0, 0, 2.17]]}, {"site": "Se1", "mean": -2.51, "tensor": [[-3.42, 0, 0], [0, -3.42, 0], [0, 0, -0.7]]}, {"site": "Se2", "mean": -3.44, "tensor": [[-3.63, 0, 0], [0, -3.63, 0], [0, 0, -3.07]]}]}, "structure": {"cell": {"a": 4.159, "c": 39.674}, "sites": [["Ca", "3a", 0, 0, 0], ["Bi", "6c", 0, 0, 0.4257], ["Se", "6c", 0, 0, 0.131], ["Se", "6c", 0, 0, 0.2906]], "relaxed_in": "r²SCAN+rVV10", "starting_structure": "a calculated one from the Alexandria database"}, "ground_state": {"method": "r²SCAN+rVV10", "program": "dft", "energy_above_hull_meV_per_atom": 19, "magnetic_order": "none"}, "notes_on_the_results": {"notes": ["Those differ slightly, which adds to the error of any difference between the runs, and can by itself fail a check.", "The field's k-mesh was a little too coarse. So HSE06's response is corrected by two thirds of the change that r²SCAN shows from that mesh to a converged one, since HSE06's electronic permittivity changed by about that share in our tests. Uncorrected, the mean electronic permittivity is 9.99.", "Where the gap without exact exchange is narrow or closed, as it is here, HSE06's electronic permittivity can be far off. In our test on PbS, as HSE06 relaxed it, it was 24% too low.", "Spin–orbit coupling more than halves the gap in r²SCAN+rVV10, so these values, which leave it out, may be far off."]}, "run_times": {"this_property": ["HSE06 single point (7 atoms, 49 k-points): 16 s on 16 vCPUs (AMD EPYC).", "HSE06 DFPT permittivity and Born charges with their ground state (7 atoms, 49 k-points): 15 min on 16 vCPUs (AMD EPYC).", "HSE06 DFPT permittivity and Born charges with their ground state (7 atoms, 169 k-points): 35 min on 32 vCPUs (AMD EPYC).", "r²SCAN DFPT permittivity and Born charges with their ground state (7 atoms, 49 k-points): 2.6 min on 4 vCPUs (AMD EPYC).", "r²SCAN DFPT permittivity and Born charges with their ground state (7 atoms, 169 k-points): 2.4 min on 16 vCPUs (AMD EPYC).", "r²SCAN DFPT permittivity and Born charges with their ground state (7 atoms, 128 k-points, 432-point k-mesh for the density and further k-points of its own for the field's response): 45 s on 16 vCPUs (AMD EPYC).", "Together these used 24 vCPU-hours."]}}